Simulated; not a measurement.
{"formula": "ScPd5Ge", "space_group": "P4/mmm", "property": "relaxed structure and formation energy", "method": {"name": "r²SCAN", "program": "dft", "known_error": "On alloys and other crystals with few anions or none in our tests, it missed measured formation enthalpies by 0.05 eV per atom and volumes by 1.5% on average. Its competing phases and elements may have used any of our builds. Put on one zero, their energies agreed within 0.13 meV per atom in nine of ten, but about one magnetic run in fifty ended in another state."}, "notes": ["A learned potential took the relaxation's first steps, and DFT finished it. No distortion of lower symmetry was looked for, except any that an order of spins or orbitals brings, so the crystal may be unstable against one.", "The hull is built from a list of measured and predicted phases of these elements, in the same method. Most of those were relaxed by a learned potential and then loosely by DFT, which in a few left the potential's cell as it was.", "In our tests the cohesive energies of 22 transition metals missed by 0.4 eV per atom on average, and a compound carries its elements' errors in proportion.", "The states at the Fermi level are averaged over about 0.1 eV.", "A label such as Pd1 counts that element's sites, in the structure's order.", "The formation energy is relative to hcp Sc (ferromagnetic in r²SCAN, unlike the real metal; the moments lower that metal by about 40 meV per Sc atom), fcc Pd (ferromagnetic in r²SCAN, unlike the real metal; the moments lower that metal by about 10 meV per Pd atom) and diamond Ge.", "Our list of phases has no other structure of this formula, so none was compared."], "values": {"formation_energy_eV_per_atom": -0.754, "energy_above_hull_meV_per_atom": 0, "cohesive_energy_eV_per_atom": 4.81, "band_gap_eV": 0.0, "states_at_fermi_level_per_eV_per_atom": 0.17, "unenhanced_sommerfeld_coefficient_mJ_per_K2_per_mol_of_atoms": 0.41, "density_g_per_cm3": 9.68, "volume_Å3_per_atom": 15.92, "magnetic_order": "none", "dimensions_of_bonding": 3, "is_polar": false, "nearest_neighbours_Å": {"Pd–Ge": 2.49, "Sc–Pd": 2.81}, "neighbours": {"Sc": "12 Pd (4 at 2.81 and 8 at 2.83 Å) [cuboctahedron]", "Pd1": "4 Sc at 2.81 Å and 8 Pd at 2.83 Å [cuboctahedron]", "Pd2": "2 Ge at 2.49 Å (106° apart), 7 Pd (4 at 2.81, 2 at 2.83 and 1 at 3.01 Å) and 2 Sc at 2.83 Å", "Ge": "8 Pd at 2.49 Å [cube]"}, "shortest_distances_of_other_pairs_Å": {"Sc–Sc": 3.98, "Ge–Ge": 3.98}, "lowest_mixture_of_other_formulas": [{"formula": "ScPd3", "space_group": "Pm-3m", "share_of_atoms": 0.571, "formation_energy_eV_per_atom": -0.867, "structure_is_from": "the Materials Project"}, {"formula": "Pd2Ge", "space_group": "P-62m", "share_of_atoms": 0.429, "formation_energy_eV_per_atom": -0.522, "structure_is_from": "the Materials Project"}], "energy_above_that_mixture_meV_per_atom": -35}, "structure": {"cell": {"a": 3.981, "c": 7.032}, "sites": [["Sc", "1a", 0, 0, 0], ["Pd", "1c", 0.5, 0.5, 0], ["Pd", "4i", 0, 0.5, 0.2861], ["Ge", "1d", 0.5, 0.5, 0.5]], "relaxed_in": "r²SCAN", "before_relaxation": {"source": "a calculated one from the Alexandria database", "space_group": "P4/mmm", "cell": {"a": 4.02, "c": 7.082}, "sites": [["Sc", "1a", 0, 0, 0], ["Pd", "1c", 0.5, 0.5, 0], ["Pd", "4i", 0, 0.5, 0.2855], ["Ge", "1d", 0.5, 0.5, 0.5]]}}, "notes_on_the_results": {"notes": ["The relaxed crystal is itself among the listed phases, one from Alexandria.", "No lower state came from starting with parallel spins."]}, "run_times": {"relaxation_and_ground_state": ["The learned potential PET-MAD, first guess at the structure, which DFT may not use (7 atoms): 11 s on 4 vCPUs (AMD EPYC).", "r²SCAN single point, 5 runs (7 atoms): from 6 s (294 k-points, light settings) to 11 s (810 k-points) on 4 vCPUs, summing to 40 s.", "r²SCAN relaxation (7 atoms, 384 k-points, 6 steps): 18 s on 4 vCPUs (AMD EPYC).", "r²SCAN single point with band energies (7 atoms, 384 k-points, bands at 205 k-points): 16 s on 4 vCPUs (AMD EPYC).", "Together these used 5.7 vCPU-minutes."]}}